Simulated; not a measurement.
{"formula": "Pm3SmO6", "space_group": "R-3", "property": "a calculation that gave no result", "of": {"calculation": "a search for hops in a learned potential", "settings": {"ion": "O", "by": "interstitial"}}, "method": {"name": "a search for hops in a learned potential, for the crystal as relaxed in r²SCAN", "program": "UPET 0.3.1, and our DFT code"}, "notes": ["The remaining notes are on the crystal's structure and ground state.", "Pm and Sm are calculated as trivalent, with their 4f electrons held in the core, so those moments and levels are left out. Their PAW files are pslibrary's, regenerated with an added f projector that was set by agreement with VASP.", "Sm's empty 4f level may really lie below the conduction band, and narrow the gap.", "The gap in r²SCAN is usually too narrow, unless a real 4f level lies inside it."], "caution": "The crystal's structure or ground state is in some doubt; see the notes after the results.", "structure": {"cell": {"a": 9.952, "c": 11.689}, "sites": [["Pm", "18f", 0.0379, 0.2653, 0.2104], ["Sm", "3a", 0, 0, 0], ["Sm", "3b", 0, 0, 0.5], ["O", "18f", 0.0266, 0.2189, 0.4043], ["O", "18f", 0.028, 0.1868, 0.8699]], "relaxed_in": "r²SCAN", "starting_structure": "a calculated one from the Alexandria database"}, "ground_state": {"method": "r²SCAN", "program": "our DFT code", "energy_above_hull_meV_per_atom": 19, "magnetic_order_without_4f_moments": "none"}, "notes_on_the_results": {"notes": ["No barrier is given for interstitial O, since the learned potential PET-OMat lets the extra O bond to another, as a neutral atom would and an ion wouldn't, so it may have missed the ion's own hops. So DFT had no sound path to calculate. The search ran in the learned potential PET-OMat, in a supercell of 60 atoms that repeats every 10.0 Å, with the crystal's lattice held. The interstitial and its saddles were then relaxed again in a cell of 180 atoms (15.3 Å), whose energies are given. The potential has no notion of charge. The interstitial can rest in several forms. Form A is at (0.18, 0.10, 0.36), with 1 O at 1.51 Å. Form B, which is 0.07 eV higher, is at (0.42, 0.27, 0.39), with 1 O at 1.50 Å. Form C, which is 0.09 eV higher, is at (0.10, 0.15, 0.35), with 1 O at 1.51 Å. Form D, which is 0.16 eV higher, is at (0.42, 0.21, 0.28), with 1 O at 1.51 Å. Energies are counted from the interstitial's lowest form. The interstitial's lowest hops are one from form B to form C, in which 2 atoms move, but not in step, by 2.64 and 1.31 Å, with its saddle at 0.14 eV (0.69 in the smaller cell); one from form A to form C, in which 2 atoms move together, by 1.40 and 1.31 Å, at 0.24 eV; one from form A to form C, of 1.25 Å, at 0.53 eV in the smaller cell; one from form B to form D, in which 2 atoms move together, by 1.29 and 1.28 Å, at 0.65 eV; one from form B to form D, of 1.32 Å along ⟨102⟩, at 0.66 eV in the smaller cell. A saddle that is given only for the smaller cell couldn't be followed into the larger. Of 40 candidate hops, 32 were followed to a saddle, and 15 of those proved to be several hops in a row. The search dropped 2 of the 40 beforehand, for lying over about 5 eV halfway or for sliding to another resting place. As the potential relaxes them, without DFT, the hops that it followed to a saddle cross the crystal in the ab plane at 0.66 eV. That figure doesn't count as a value. Every barrier, place, length and energy here, but the perfect crystal's, comes from structures that the learned potential relaxed and DFT didn't. In the supercell the potential has 0.65 eV for the saddle that limits its own easiest path, and on the same structures, with no atom moved, a second potential, MACE-MPA-0, has 0.57 eV.", "The remaining notes are on the crystal's structure and ground state.", "Another structure of this formula, one built by analogy in space group P1, lies 19 meV per atom below the crystal."]}, "run_times": {"this_calculation": ["The learned potential PET-OMat, relaxations and nudged elastic bands for an interstitial's hops, then single points of the smaller cell in MACE-MPA-0 (61 atoms, at least 32 paths, minima and saddles relaxed again with 181 atoms): 4.0 h on 16 vCPUs (AMD EPYC)."]}}